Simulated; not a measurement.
{"formula": "K3Na3SnBr8", "space_group": "R-3m", "property": "relaxed structure and formation energy", "method": {"name": "r²SCAN+rVV10", "program": "dft"}, "notes": ["A learned potential took the relaxation's first steps, and DFT finished it. No distortion of lower symmetry was looked for, except any that an order of spins or orbitals brings, so the crystal may be unstable against one.", "The values with spin–orbit coupling rest on a further run, with no atom moved. All the others leave it out.", "The hull is built from a list of measured and predicted phases of these elements, in the same method. Most of those were relaxed by a learned potential and then loosely by DFT, which in a few left the potential's cell as it was.", "A label such as Br1 counts that element's sites, in the structure's order.", "The formation energy is relative to bcc K, bcc Na, grey Sn and solid Br₂.", "Our list of phases has no other structure of this formula, so none was compared.", "The gap of a halide in r²SCAN+rVV10 is typically 25 to 35% too narrow, by our tests."], "values": {"formation_energy_eV_per_atom": -1.663, "energy_above_hull_meV_per_atom": 22, "cohesive_energy_eV_per_atom": 3.1, "band_gap_eV": 3.33, "gap_is_direct": false, "least_direct_gap_eV": 3.62, "density_g_per_cm3": 3.28, "volume_Å3_per_atom": 31.91, "magnetic_order": "none", "formation_energy_with_spin_orbit_eV_per_atom": -1.658, "band_gap_with_spin_orbit_eV": 3.27, "least_direct_gap_with_spin_orbit_eV": 3.55, "dimensions_of_bonding": 3, "is_polar": false, "nearest_neighbours_Å": {"Na–Br": 2.98, "Sn–Br": 2.99, "K–Br": 3.23}, "neighbours": {"K": "6 Br (2 at 3.23 and 4 at 3.24 Å) [KBr₆ octahedron, angles 84 to 96°]", "Na": "6 Br (4 at 2.98 and 2 at 2.99 Å) [NaBr₆ octahedron]", "Sn": "6 Br at 2.99 Å [SnBr₆ octahedron]", "Br1": "3 Na at 2.99 Å and 3 K at 3.23 Å", "Br2": "2 Na at 2.98 Å, 1 Sn at 2.99 Å and 2 K at 3.24 Å"}, "lowest_mixture_of_other_formulas": [{"formula": "NaBr", "space_group": "Fm-3m", "share_of_atoms": 0.4, "formation_energy_eV_per_atom": -1.8, "structure_is_from": "the Materials Project"}, {"formula": "KBr", "space_group": "Fm-3m", "share_of_atoms": 0.333, "formation_energy_eV_per_atom": -1.979, "structure_is_from": "the Materials Project"}, {"formula": "KSn2Br5", "space_group": "I4/mcm", "share_of_atoms": 0.267, "formation_energy_eV_per_atom": -1.143, "structure_is_from": "the Materials Project"}], "energy_above_that_mixture_meV_per_atom": 22}, "structure": {"cell": {"a": 8.624, "c": 22.29}, "sites": [["K", "9d", 0.5, 0, 0.5], ["Na", "9e", 0.5, 0, 0], ["Sn", "3a", 0, 0, 0], ["Br", "6c", 0, 0, 0.2592], ["Br", "18h", 0.167, 0.833, 0.074]], "relaxed_in": "r²SCAN+rVV10", "before_relaxation": {"source": "a calculated one from the Alexandria database", "space_group": "R-3m", "cell": {"a": 8.857, "c": 22.777}, "sites": [["K", "9d", 0.5, 0, 0.5], ["Na", "9e", 0.5, 0, 0], ["Sn", "3a", 0, 0, 0], ["Br", "6c", 0, 0, 0.2588], ["Br", "18h", 0.1643, 0.8357, 0.0731]]}}, "notes_on_the_results": {"notes": ["Through its 6 Br, Na shares edges with 4 Na and 2 Sn. Through its 6 Br, Sn shares edges with 6 Na. That count leaves out K.", "No moments survive from a start with parallel spins.", "The band gap is indirect, from a point near k = (0.23, 0.39, 1) to the zone-boundary point k = (0, 0, 1.5). The least direct gap lies at the zone-boundary point k = (0, 0, 1.5). Here k is in the reciprocal axes of the conventional cell."], "on_the_method": {"known_error": "On compounds with a large volume per atom in our tests, it missed measured formation enthalpies by 0.06 eV per atom and volumes by 1.7% on average. Its competing phases and elements may have used any of our builds. Put on one zero, their energies agreed within 0.13 meV per atom in nine of ten, but about one magnetic run in fifty ended in another state."}}, "run_times": {"relaxation_and_ground_state": ["The learned potential PET-MAD, first guess at the structure, which DFT may not use (15 atoms): 10 s on 4 vCPUs (Intel Xeon).", "r²SCAN+rVV10 single point, 3 runs (15 atoms): from 12 s (16 k-points) to 23 s (108 k-points) on 4 vCPUs (Intel Xeon), summing to 51 s.", "r²SCAN+rVV10 relaxation (15 atoms, 25 k-points, 5 steps): 9 s on 16 vCPUs (Intel Xeon).", "r²SCAN+rVV10 single point with band energies, 3 runs (15 atoms, 25 k-points): from 6 s (bands at 41 k-points) to 11 s (bands at 24 k-points) on 16 vCPUs, summing to 24 s.", "r²SCAN+rVV10+SOC single point with band energies (15 atoms, 16 k-points, bands at 10 k-points): 14 s on 16 vCPUs (Intel Xeon).", "Together these used 17 vCPU-minutes."]}}